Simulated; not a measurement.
{"material": "amorphous SiO₂/largely crystalline HfO₂ with an oxide layer of 75% B and 25% Ga", "family": "dipole layers between amorphous silica and largely crystalline hafnia", "design": {"dopant": "B", "codopant": "Ga", "share": 25}, "added_cations_1e14_per_cm2": {"B": 5.44, "Ga": 1.81}, "method": "Learned potentials made this structure. NEP89 quenched the two films, and PET-MAD relaxed them, and then, with every mass set to 25 u, melted the middle of the stack at 5000 K, held it at 3200 K for 4.5 ps, cooled it to 1400 K in 9 ps and then to 100 K, and relaxed it. r²SCAN at 500 eV (PAW, Γ point, dipole correction) then relaxed it for up to 12 steps, towards 0.12 eV/Å. Atoms tagged 0 stayed where the potentials put them, and those tagged 2 moved as one body. The undoped stacks' and crystalline oxides' values were calculated beforehand in the DFT code, with the same PAW files. A threshold shift is the vacuum step of a blank, which is the same stack with a layer of HfO₂, less this stack's.", "check_against_measurements": "This method missed its check: for six elements, differences between mean shifts were 0.32 V off, where 0.25 was allowed and predicting no change gives 0.44. That supports a large change's direction, and not its size. The other quantities are unchecked. No measured shift was compared for B. No measured shift was compared for Ga.", "limits": "There is no silicon channel, gate metal or fixed charge, and the layer was put at the interface by hand. The potentials have no explicit long-range electrostatics. PET-MAD's energies favour large dipoles more than r²SCAN's do, so it probably exaggerates differences between layers. The slab's free faces can set its gap. The melt's height is fixed by an assumed volume for each oxide, which the added thickness mostly repeats.", "note": "This is one small glass. Its step scatters from glass to glass by 0.6 to 1.2 V, depending on the layer, so only the mean of many is a prediction. A state's shares are as the DFT code divides it among the atoms, and another division would give other shares.", "zero_of_the_shifts": "The blank only adds HfO₂ to HfO₂, which should shift nothing, yet its vacuum step lies 0.26 ± 0.05 V from that of the stack with no layer, for an unknown cause. So the zero of these shifts is unsure by about that much, and those from the blank were mostly more negative than the measured ones.", "threshold_shift_of_all_cells_V": {"mean": 0.026, "standard_error": 0.08, "cells": 128, "mean_from_the_stack_with_no_layer": 0.29}, "r2SCAN": {"vacuum_step_hafnia_less_silica_eV": -2.007, "slab_gap_eV": 4.238, "highest_filled_state_shares": {"Si": 0.03, "O": 0.95, "Hf": 0.01, "B": 0.0, "Ga": 0.01}, "lowest_empty_state_shares": {"Si": 0.0, "O": 0.39, "Hf": 0.61, "B": 0.0, "Ga": 0.0}, "threshold_shift_V": 0.534, "largest_force_left_eV_per_angstrom": 0.334, "dopants": {"B": {"effective_coordination_number": 2.98, "oxygen_bond_angstrom": 1.37, "share_of_its_oxygens_on_Si": 0.38, "share_of_its_oxygens_on_Hf": 0.5}, "Ga": {"effective_coordination_number": 3.9, "oxygen_bond_angstrom": 1.863, "share_of_its_oxygens_on_Si": 0.38, "share_of_its_oxygens_on_Hf": 0.75}}, "Si_O_Si_bridges": 43, "oxygens_on_one_Si": 10, "O_O_bonds": 0}, "structure_from_the_learned_potentials": {"cell_angstrom": [10.5, 10.5, 28.0], "elements": "Si Si O O O O O Si O O Si O O O Si O O O Si O O Si Si O O O O Si O O O O Si O Si O Si O Si O O O O O Si O Si Si Si O O Si Si O O O O O O Si O O O O O Si O Si Si O Si O O O O Hf O Hf Hf Hf O O O O O O Hf Hf Hf O O O Hf Hf Hf O O O O O Hf O O O O Hf Hf O O Hf O Hf O O O Hf Hf O O O Hf Hf O O Hf O Hf Hf O Hf O Hf O O O O O O O O O O O O O O B O B O B O O O O O Ga B B Ga O O B O", "tags": "00011101010000001100100100011011000111101101111110000000010110110001011022212212211211211212211211212222111122221212121212111122212211111111222211111111111111111111", "positions_angstrom": [[7.484, 8.54, 6.026], [7.099, 0.85, 6.015], [1.597, 6.34, 5.684], [3.36, 0.076, 11.593], [4.918, 7.001, 10.827], [7.294, 8.703, 10.29], [4.735, 9.194, 8.692], [0.675, 7.367, 11.393], [6.748, 2.186, 5.148], [1.004, 0.502, 10.516], [2.865, 2.581, 6.151], [6.34, 3.605, 7.259], [8.898, 7.745, 6.073], [1.711, 3.65, 5.714], [1.023, 4.974, 6.325], [5.766, 0.5, 6.914], [4.815, 4.609, 11.829], [7.554, 2.8, 10.244], [5.43, 6.338, 5.79], [4.28, 2.982, 5.511], [5.756, 1.332, 11.683], [6.027, 9.98, 8.165], [9.657, 0.68, 7.845], [10.086, 2.654, 11.1], [5.428, 6.012, 7.405], [2.886, 7.628, 7.641], [1.308, 4.886, 7.927], [4.906, 5.433, 10.432], [1.24, 6.318, 10.278], [9.919, 5.189, 6.133], [6.533, 0.536, 9.311], [8.544, 4.931, 14.4], [6.574, 5.019, 8.041], [10.076, 2.051, 8.639], [5.82, 3.424, 5.718], [1.998, 2.819, 9.984], [4.713, 0.359, 12.416], [1.312, 8.768, 12.044], [3.984, 4.509, 13.205], [6.456, 7.503, 5.36], [4.8, 2.494, 9.664], [9.642, 4.746, 9.643], [7.07, 8.876, 7.574], [2.692, 5.532, 13.16], [6.201, 1.852, 10.194], [6.304, 5.053, 9.631], [8.887, 3.691, 10.709], [2.011, 9.875, 11.07], [8.824, 9.209, 10.468], [3.097, 2.569, 7.75], [2.08, 8.963, 5.554], [1.762, 10.338, 6.385], [2.645, 7.499, 6.036], [8.332, 1.097, 7.034], [2.472, 10.2, 7.829], [7.482, 9.965, 5.214], [10.321, 6.966, 8.084], [2.438, 8.792, 9.956], [4.007, 6.961, 5.346], [0.371, 5.699, 9.04], [8.942, 1.207, 17.956], [2.395, 1.121, 5.63], [9.328, 10.068, 9.111], [3.711, 4.788, 9.485], [0.201, 0.15, 6.714], [9.241, 6.435, 6.963], [7.943, 5.784, 7.654], [0.586, 2.004, 10.014], [3.154, 8.936, 8.562], [9.764, 7.839, 10.737], [3.398, 3.199, 9.217], [5.884, 4.93, 5.062], [5.605, 4.222, 20.922], [5.607, 7.722, 20.915], [8.132, 0.728, 21.116], [0.159, 4.377, 18.661], [8.13, 7.727, 21.113], [4.348, 0.722, 22.499], [3.1, 9.684, 17.522], [9.598, 4.224, 22.511], [2.878, 7.719, 21.106], [1.542, 0.645, 17.199], [3.319, 2.307, 15.586], [0.358, 0.735, 20.918], [1.535, 9.558, 19.28], [6.984, 7.908, 17.084], [4.35, 4.22, 22.504], [5.964, 10.194, 15.037], [2.988, 5.809, 17.658], [5.638, 2.474, 22.879], [6.53, 1.464, 14.48], [0.354, 4.222, 20.928], [9.598, 7.725, 22.5], [0.578, 7.742, 18.745], [5.785, 4.382, 18.647], [3.199, 2.468, 22.934], [6.99, 9.516, 19.358], [3.947, 1.087, 18.16], [0.39, 9.477, 22.862], [8.496, 1.86, 15.74], [1.767, 9.473, 21.395], [0.356, 7.721, 20.917], [2.882, 0.725, 21.108], [3.2, 9.47, 22.92], [1.114, 2.458, 19.068], [5.803, 0.588, 18.801], [2.643, 2.481, 17.428], [6.836, 0.587, 16.961], [8.449, 5.98, 22.932], [9.602, 0.726, 22.502], [5.609, 0.732, 20.92], [1.763, 2.472, 21.408], [7.881, 9.435, 14.962], [5.638, 9.473, 22.866], [6.507, 2.501, 19.183], [7.014, 5.975, 21.404], [0.17, 0.568, 18.665], [8.13, 4.225, 21.125], [0.93, 5.298, 14.771], [3.2, 5.975, 22.93], [6.035, 7.723, 18.775], [7.017, 9.477, 21.403], [4.57, 9.213, 18.741], [8.934, 9.754, 12.036], [9.763, 5.433, 15.835], [10.036, 6.341, 17.8], [4.347, 7.72, 22.494], [1.762, 5.969, 21.407], [8.451, 9.476, 22.931], [8.784, 8.363, 13.51], [0.389, 5.977, 22.878], [7.014, 2.476, 21.41], [1.55, 5.927, 19.317], [9.466, 7.444, 15.328], [2.188, 7.764, 17.47], [9.836, 9.148, 17.866], [4.589, 6.27, 18.687], [5.136, 4.64, 14.357], [1.571, 4.304, 17.241], [9.4, 4.011, 17.263], [8.451, 2.475, 22.938], [5.638, 5.974, 22.871], [0.39, 2.472, 22.881], [2.879, 4.221, 21.122], [7.297, 7.413, 12.907], [5.938, 4.582, 16.647], [8.422, 4.094, 13.344], [0.508, 6.545, 12.81], [8.091, 1.248, 16.894], [5.514, 9.499, 12.889], [3.632, 2.077, 14.3], [8.216, 2.757, 13.539], [4.189, 0.847, 13.91], [3.413, 2.982, 13.306], [8.543, 4.545, 12.046], [3.966, 5.78, 15.987], [6.194, 8.051, 11.595], [5.054, 5.0, 15.686], [1.401, 5.767, 13.6], [8.596, 8.508, 16.599], [6.999, 5.92, 19.307], [3.841, 3.865, 18.305], [7.742, 2.048, 14.599], [4.362, 9.628, 16.03]]}, "structure_after_r2SCAN": {"cell_angstrom": [10.5, 10.5, 28.0], "elements": "Si Si O O O O O Si O O Si O O O Si O O O Si O O Si Si O O O O Si O O O O Si O Si O Si O Si O O O O O Si O Si Si Si O O Si Si O O O O O O Si O O O O O Si O Si Si O Si O O O O Hf O Hf Hf Hf O O O O O O Hf Hf Hf O O O Hf Hf Hf O O O O O Hf O O O O Hf Hf O O Hf O Hf O O O Hf Hf O O O Hf Hf O O Hf O Hf Hf O Hf O Hf O O O O O O O O O O O O O O B O B O B O O O O O Ga B B Ga O O B O", "tags": "00011101010000001100100100011011000111101101111110000000010110110001011022212212211211211212211211212222111122221212121212111122212211111111222211111111111111111111", "positions_angstrom": [[7.484, 8.54, 6.026], [7.099, 0.85, 6.015], [1.597, 6.34, 5.684], [3.458, -0.007, 11.37], [4.89, 7.065, 10.716], [7.27, 8.706, 10.222], [4.735, 9.194, 8.692], [0.68, 7.431, 11.32], [6.748, 2.186, 5.148], [1.013, 0.542, 10.515], [2.865, 2.581, 6.151], [6.34, 3.605, 7.259], [8.898, 7.745, 6.073], [1.711, 3.65, 5.714], [1.023, 4.974, 6.325], [5.766, 0.5, 6.914], [4.753, 4.694, 11.719], [7.538, 2.808, 10.173], [5.43, 6.338, 5.79], [4.28, 2.982, 5.511], [5.752, 1.302, 11.642], [6.027, 9.98, 8.165], [9.657, 0.68, 7.845], [10.063, 2.679, 11.088], [5.428, 6.012, 7.405], [2.886, 7.628, 7.641], [1.308, 4.886, 7.927], [4.878, 5.497, 10.33], [1.213, 6.325, 10.264], [9.919, 5.189, 6.133], [6.534, 0.548, 9.29], [8.356, 4.851, 14.29], [6.574, 5.019, 8.041], [10.076, 2.051, 8.639], [5.82, 3.424, 5.718], [1.979, 2.877, 9.967], [4.692, 0.343, 12.372], [1.308, 8.813, 12.019], [3.829, 4.536, 13.012], [6.456, 7.503, 5.36], [4.788, 2.526, 9.663], [9.639, 4.739, 9.593], [7.07, 8.876, 7.574], [2.577, 5.611, 12.99], [6.183, 1.858, 10.174], [6.304, 5.079, 9.622], [8.86, 3.696, 10.643], [2.023, 9.895, 11.012], [8.773, 9.268, 10.408], [3.097, 2.569, 7.75], [2.08, 8.963, 5.554], [1.762, 10.338, 6.385], [2.645, 7.499, 6.036], [8.332, 1.097, 7.034], [2.472, 10.2, 7.829], [7.482, 9.965, 5.214], [10.321, 6.966, 8.084], [2.33, 8.76, 9.9], [4.007, 6.961, 5.346], [0.365, 5.691, 9.019], [9.001, 1.274, 17.524], [2.395, 1.121, 5.63], [9.33, 10.062, 9.066], [3.7, 4.825, 9.386], [0.201, 0.15, 6.714], [9.241, 6.435, 6.963], [7.943, 5.784, 7.654], [0.583, 2.038, 10.01], [3.154, 8.936, 8.562], [9.719, 7.891, 10.776], [3.39, 3.225, 9.198], [5.884, 4.93, 5.062], [5.603, 4.319, 20.58], [5.605, 7.82, 20.574], [8.131, 0.826, 20.774], [0.169, 4.452, 18.401], [8.128, 7.824, 20.771], [4.346, 0.82, 22.158], [3.084, 9.755, 17.175], [9.596, 4.322, 22.17], [2.876, 7.816, 20.765], [1.522, 0.703, 16.875], [3.081, 2.449, 15.256], [0.356, 0.832, 20.576], [1.527, 9.63, 18.95], [6.834, 8.26, 16.568], [4.348, 4.318, 22.163], [6.156, 9.778, 14.954], [2.99, 5.895, 17.323], [5.636, 2.572, 22.537], [6.415, 1.069, 14.239], [0.352, 4.32, 20.586], [9.597, 7.823, 22.158], [0.583, 7.801, 18.425], [5.793, 4.491, 18.322], [3.197, 2.566, 22.592], [6.969, 9.578, 19.016], [3.952, 1.164, 17.765], [0.388, 9.574, 22.52], [8.278, 1.988, 15.379], [1.765, 9.57, 21.053], [0.354, 7.818, 20.576], [2.88, 0.823, 20.767], [3.198, 9.568, 22.578], [1.139, 2.523, 18.773], [5.776, 0.688, 18.468], [2.607, 2.565, 17.119], [6.855, 0.593, 16.714], [8.447, 6.078, 22.591], [9.6, 0.824, 22.161], [5.607, 0.83, 20.578], [1.761, 2.57, 21.066], [8.24, 9.52, 14.711], [5.636, 9.571, 22.525], [6.506, 2.591, 18.849], [7.013, 6.072, 21.063], [0.169, 0.639, 18.333], [8.128, 4.323, 20.783], [0.794, 5.158, 14.53], [3.198, 6.073, 22.589], [5.988, 7.843, 18.405], [7.015, 9.574, 21.062], [4.531, 9.307, 18.448], [8.893, 9.867, 11.928], [9.655, 5.362, 15.624], [10.0, 6.365, 17.567], [4.345, 7.817, 22.153], [1.76, 6.067, 21.065], [8.449, 9.573, 22.589], [8.97, 8.298, 13.236], [0.387, 6.074, 22.537], [7.012, 2.574, 21.068], [1.584, 6.025, 18.997], [9.446, 7.346, 15.14], [2.162, 7.834, 17.132], [9.812, 9.186, 17.597], [4.563, 6.36, 18.41], [4.961, 4.547, 14.188], [1.547, 4.402, 16.949], [9.33, 4.012, 17.118], [8.449, 2.572, 22.597], [5.636, 6.071, 22.53], [0.388, 2.57, 22.54], [2.877, 4.319, 20.78], [7.324, 7.5, 12.846], [5.98, 4.786, 16.357], [8.142, 4.103, 13.184], [0.402, 6.643, 12.746], [8.059, 1.315, 16.543], [5.439, 9.434, 12.835], [3.39, 2.132, 13.981], [7.602, 2.837, 13.245], [3.895, 0.903, 13.677], [3.201, 3.044, 12.98], [8.49, 4.595, 11.941], [4.037, 6.029, 15.694], [6.161, 8.091, 11.538], [5.037, 5.13, 15.419], [1.283, 5.764, 13.442], [8.652, 8.561, 16.296], [6.999, 6.079, 18.935], [3.871, 3.961, 17.908], [7.419, 1.976, 14.292], [4.346, 9.543, 15.731]]}, "run_times": ["melt and quench of 2 cells with the learned potential PET-MAD, 64 runs (164 atoms): 2,203 to 5,410 s each on 4 vCPUs (AMD EPYC, Intel Xeon).", "r²SCAN relaxation, 128 runs (164 atoms): 99 to 746 s each on 16 vCPUs (AMD EPYC, Intel Xeon).", "HSE06 single point, 4 runs (164 atoms): 382 to 985 s each on 16 vCPUs (AMD EPYC, Intel Xeon)."]}